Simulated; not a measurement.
{"formula": "Hf3TaN2", "space_group": "Cmcm", "property": "Bader charges", "method": {"name": "r²SCAN, with Bader's analysis of the density", "program": "our DFT code", "known_error": "In our tests on over 100 crystals, our DFT code's and VASP's mean charges of an element differed by 0.01 e in the median, and by about 0.3 e at most, in perchlorates, where our DFT code's match a calculation with all the electrons."}, "notes": ["A Bader charge is not an oxidation state: in a salt it's usually smaller, and in an alloy it also counts how the atoms share the space.", "Our own script averages the atoms' charges, and gives any maximum of the density on a bond between two like atoms of a non-metal or metalloid to those atoms.", "Electrons between the atoms, as in an electride, count as an atom's unless the density has a maximum there.", "The values leave out spin–orbit coupling."], "values": {"mean_charges_e": {"Hf": 1.25, "Ta": 0.2, "N": -1.97}, "mean_basin_volumes_Å3": {"Hf": 15.4, "Ta": 20.6, "N": 11.0}}, "structure": {"cell": {"a": 7.541, "b": 7.347, "c": 6.418}, "sites": [["Hf", "4c", 0, 0.2067, 0.25], ["Hf", "8e", 0.293, 0, 0], ["Ta", "4c", 0, 0.7975, 0.25], ["N", "4a", 0, 0, 0], ["N", "4c", 0, 0.5056, 0.25]], "relaxed_in": "r²SCAN", "starting_structure": "a calculated one from the Alexandria database"}, "ground_state": {"method": "r²SCAN", "program": "our DFT code", "energy_above_hull_meV_per_atom": 102, "magnetic_order": "none"}, "run_times": {"this_property": ["Our DFT code, r²SCAN single point with Bader charges (12 atoms, 500 k-points): 62 s on 4 vCPUs (AMD EPYC)."]}}